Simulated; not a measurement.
{"formula": "Ra4TeI5", "space_group": "Immm", "property": "relaxed structure and formation energy", "method": {"name": "r²SCAN+rVV10", "program": "our DFT code", "known_error": "On compounds with a large volume per atom in our tests, it missed measured formation enthalpies by 0.06 eV per atom and volumes by 1.7% on average."}, "notes": ["The values with spin–orbit coupling rest on a further run, with no atom moved. All the others leave it out. In our tests on six compounds, our DFT code and VASP differed by 0.01 eV per atom on average in the coupling's effect on the formation energy.", "The hull is built from a list of measured and predicted phases of these elements, in the same method. Most of those were relaxed by a learned potential and then loosely by DFT, which in a few left the potential's cell as it was.", "The states at the Fermi level are averaged over about 0.1 eV.", "A label such as Ra1 counts that element's sites, in the structure's order.", "The formation energy is relative to bcc Ra, trigonal Te and solid I₂.", "Nearly all the compounds of Ra from which the hull is built are copies of like elements' compounds, so a missing competing phase is likelier than usual.", "Radium has no stable isotope, so this crystal is radioactive."], "structure": {"cell": {"a": 5.335, "b": 9.283, "c": 20.328}, "sites": [["Ra", "4g", 0, 0.2543, 0], ["Ra", "4i", 0, 0, 0.3194], ["Te", "2c", 0.5, 0.5, 0], ["I", "2b", 0, 0.5, 0.5], ["I", "8l", 0, 0.2369, 0.1724]], "relaxed_in": "r²SCAN+rVV10", "before_relaxation": {"source": "a guess, made by putting other elements into another crystal's structure, with its cell estimated from like compounds, by learned potentials and a fit to DFT's volumes", "space_group": "C2/m", "cell": {"a": 22.497, "b": 5.191, "c": 9.992, "beta": 106.22}, "sites": [["Ra", "4i", 0.1665, 0, 0.0834], ["Ra", "4i", 0.4951, 0, 0.7535], ["Te", "2a", 0, 0, 0], ["I", "2c", 0, 0, 0.5], ["I", "4i", 0.3313, 0, 0.6737], ["I", "4i", 0.336, 0, 0.1709]]}}, "values": {"formation_energy_eV_per_atom": -1.861, "energy_above_hull_meV_per_atom": 87, "cohesive_energy_eV_per_atom": 3.51, "band_gap_eV": 0.0, "states_at_fermi_level_per_eV_per_atom": 0.34, "unenhanced_sommerfeld_coefficient_mJ_per_K2_per_mol_of_atoms": 0.81, "density_g_per_cm3": 5.5, "volume_Å3_per_atom": 50.34, "magnetic_order": "none", "formation_energy_with_spin_orbit_eV_per_atom": -1.846, "band_gap_with_spin_orbit_eV": 0.0, "states_at_fermi_level_with_spin_orbit_per_eV_per_atom": 0.34, "dimensions_of_bonding": 3, "is_polar": false, "nearest_neighbours_Å": {"Ra–I": 3.51, "Ra–Te": 3.51}, "neighbours": {"Ra1": "4 I (2 at 3.51 and 2 at 3.56 Å) and 2 Te at 3.51 Å [RaI₄Te₂ octahedron, angles 82 to 99°]", "Ra2": "6 I (4 at 3.62 and 2 at 3.71 Å) and 1 Te at 3.67 Å", "Te": "6 Ra (4 at 3.51 and 2 at 3.67 Å)", "I1": "4 Ra at 3.56 Å", "I2": "4 Ra (1 at 3.51, 2 at 3.62 and 1 at 3.71 Å)"}, "lowest_mixture_of_other_formulas": [{"formula": "RaI2", "space_group": "Pnma", "share_of_atoms": 0.72, "formation_energy_eV_per_atom": -2.064, "structure_is_by_analogy": true}, {"formula": "Ra6Te5I", "space_group": "C2/m", "share_of_atoms": 0.24, "formation_energy_eV_per_atom": -1.923, "structure_is_by_analogy": true}, {"formula": "Ra", "share_of_atoms": 0.04}], "energy_above_that_mixture_meV_per_atom": 87}, "notes_on_the_results": {"notes": ["DFT reaches this structure both by itself and after a learned potential has taken the relaxation's first steps. No distortion of lower symmetry was looked for, except any that an order of spins or orbitals brings, so the crystal may be unstable against one.", "The crystal's relaxation began in space group C2/m with 10 atoms in the primitive cell, and ended within 0.03 Å of the higher symmetry of space group Immm.", "Through its 2 Te and 4 I, Ra1 shares edges with 8 Ra, and corners with 6 Ra (Ra–I/Te–Ra 146 to 180°). Through its 1 Te and 6 I, Ra2 shares edges with 10 Ra, and corners with 3 Ra.", "No other structure of this formula was found to lie lower.", "No moments survive from a start with parallel spins."]}, "run_times": {"relaxation_and_ground_state": ["The learned potential PET-MAD, first guess at the structure, which DFT may not use (10 atoms): 16 s on 4 vCPUs (AMD EPYC).", "Our DFT code, r²SCAN+rVV10 single point, 3 runs (10 atoms): from 43 s (48 k-points, light settings) to 3.1 min (20 k-points, spin-polarised) on 4 vCPUs (Intel Xeon), summing to 6.5 min.", "Our DFT code, r²SCAN+rVV10 single point (10 atoms, 48 k-points, spin-polarised, light settings): 24 s on 16 vCPUs (AMD EPYC).", "Our DFT code, r²SCAN+rVV10 relaxation, 5 runs (10 atoms): from 52 s (200 k-points, 3 steps) to 18 min (80 k-points, spin-polarised, 17 steps) on 16 vCPUs, summing to 28 min.", "Our DFT code, r²SCAN+rVV10 single point with band energies (10 atoms, 120 k-points, bands at 144 k-points): 33 s on 16 vCPUs (AMD EPYC).", "Our DFT code, r²SCAN+rVV10 single point with density of states (10 atoms, 48 k-points, 384-point k-mesh for the density of states): 63 s on 16 vCPUs (Intel Xeon).", "Our DFT code, r²SCAN+rVV10+SOC single point with density of states (10 atoms, 48 k-points, 384-point k-mesh for the density of states): 14 min on 16 vCPUs (Intel Xeon).", "Together these used 12 vCPU-hours."]}}